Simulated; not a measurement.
{"formula": "V3AlC", "space_group": "Cmcm", "property": "magnetic moments under pressure", "method": {"name": "r²SCAN, from cells of slightly less and more volume with the shape and atoms relaxed, at 0 K", "program": "dft", "known_error": "In our tests of r²SCAN on three strongly magnetic metals, the net moment's fall with pressure was within 12% of the measured one in two of them, but three times too small in YFe₂, and in 29 crystals whose d ln m/d ln V was 1 or more, another meta-GGA found no magnetic order in half, and typically differed by a factor of two in the rest."}, "caution": "Some of these results are doubtful; see the notes after them.", "structure": {"cell": {"a": 2.92, "b": 10.242, "c": 8.147}, "sites": [["V", "4c", 0, 0.0357, 0.25], ["V", "8f", 0, 0.3701, 0.0285], ["Al", "4c", 0, 0.7511, 0.25], ["C", "4a", 0, 0, 0]], "relaxed_in": "r²SCAN", "starting_structure": "a guess, made by putting other elements into a known structure and scaling its cell"}, "values": {"log_moment_slope_with_log_volume": 10.1, "hydrostatic_bulk_modulus_GPa": 172}, "ground_state": {"method": "r²SCAN", "program": "dft", "energy_above_hull_meV_per_atom": 68, "magnetic_order": "antiferromagnetic"}, "notes_on_the_results": {"notes": ["With 2% less and more volume (steps of 0.02 in ln V), and the shape and atoms relaxed, in the same magnetic order, the pressure changes by +3.60 and −3.28 GPa, which is a bulk modulus of 172 GPa. Each 1% of volume changes a by 0.28%, b by 0.40% and c by 0.32%.", "The integral of the spin density's size, which is 0.23 μB per atom, changes by −21.78% when squeezed and by +18.49% when stretched, so d ln m/d ln V is 10.07.", "Its elastic constants didn't settle whether the structure is mechanically stable, and these results are for it with its symmetry kept.", "The remaining notes are on the crystal's structure and ground state.", "Only some starts reach its moments, and DFT often gives such a metal moments that the real one lacks, so this one's may not be real."]}, "run_times": {"this_property": ["r²SCAN relaxation in a fixed cell, 10 runs (20 atoms, 360 k-points, spin-polarised): from 30 s (2 steps) to 99 s (4 steps) on 16 vCPUs, summing to 8.6 min."]}}